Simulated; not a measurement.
{"formula": "PrInO3", "space_group": "Pnma", "property": "point defect", "of": {"defect": "interstitial O"}, "method": {"name": "r²SCAN supercell at one k-point, searched from several starting structures in PBEsol, corrected for its size, and set against HSE06's band edges", "program": "VASP 6.6.1, with our DFT code for the band edges and the permittivity, and pydefect 0.10.1 for the correction", "known_error": "This sort of defect wasn't checked systematically, but donors' levels deeper than 0.1 eV were 0.4 eV from measured ones on average, and anion vacancies' 0.6 eV; formation energies were 0.5 eV off for Schottky and Frenkel pairs, nearly all in halides, and a like calculation of neutral oxygen vacancies was 0.8 eV off."}, "notes": ["Charges from +2 to −2 were calculated, in a supercell of 80 atoms whose images lie 11.4 Å apart. There, at one mean-value k-point, away from Γ, VASP relaxed 16 defect structures with PBEsol, and then, with r²SCAN, the best at each charge that the defect held. A relaxation stops, often at its first step in the second functional, once it is predicted to gain under 4 meV more in the first or 8 meV in the second, and that gain is counted. One that runs out of steps may have up to 50 meV left. The size correction (after Kumagai and Oba) uses a static permittivity of 18 to 22 by axis.", "Aligned by the mean electrostatic potential, HSE06's valence-band top lies 0.67 eV below r²SCAN's, and its conduction-band bottom 0.14 eV above r²SCAN's, whose gap is 3.40 eV with the supercell's settings. The 4f electrons of Pr are held in the core, so any band edge, level or trapping that they would bring is left out. Unless it is said below, a deep level stays put while those edges move, so its depth changes by that edge's shift.", "A real Pr ion may take a hole itself, and turn tetravalent, so a state or level that has holes on other atoms may not be real.", "The remaining notes are on the crystal's structure and ground state.", "Pr is calculated as trivalent, with its 4f electrons held in the core, so their moment and levels are left out. Its PAW file is pslibrary's, regenerated with an added f projector that was set by agreement with VASP.", "Pr's filled 4f level can really lie above the anions' bands, and narrow the gap greatly.", "The gap in r²SCAN is usually too narrow, unless a real 4f level lies inside it."], "caution": "Some of these results are doubtful; see the notes after them.", "values": {"host_band_gap_eV": 4.21, "stable_charges": [1, 0, -2], "transition_levels": [{"charges": "+1/0", "above_valence_band_eV": 0.77, "below_conduction_band_eV": 3.43}, {"charges": "0/-2", "above_valence_band_eV": 2.28, "below_conduction_band_eV": 1.92}], "formation_energy_with_fermi_level_at_valence_band_top_eV": {"+1": 1.93, "0": 2.7, "-1": 5.09, "-2": 7.27}, "formation_energy_with_fermi_level_in_mid_gap_eV": 2.7, "growth_for_these_energies": {"favours_the_defect": "most", "chemical_potentials_from_elements_at_0_K_eV": {"O": -1.1}, "in_equilibrium_with": ["O₂ gas at 1000 K and 1 bar"]}, "opposite_growth": {"chemical_potentials_from_elements_at_0_K_eV": {"O": -3.19}, "in_equilibrium_with": ["elemental In", "solid Pr₂O₃ from the Materials Project"], "adds_to_formation_energy_eV": 2.09}, "unpaired_electrons": {"+1": 1, "0": 0, "-2": 0}, "capture_of_a_carrier": {"charge_before": -2, "captures": "hole", "zero_phonon_line_eV": 2.17, "relaxation_energy_eV": 1.19, "mean_phonon_energy_meV": 34, "huang_rhys_factor": 35.3, "classical_barrier_to_nonradiative_capture_eV": 0.2, "emission_peak_if_radiative_eV": 0.98, "emission_width_at_300_K_eV": 0.62}}, "structure": {"cell": {"a": 5.958, "b": 8.205, "c": 5.676}, "sites": [["Pr", "4c", 0.0606, 0.25, 0.4812], ["In", "4a", 0, 0, 0], ["O", "4c", 0.4526, 0.25, 0.6182], ["O", "8d", 0.1971, 0.5618, 0.6945]], "relaxed_in": "r²SCAN", "starting_structure": "a calculated one from the Materials Project"}, "ground_state": {"method": "r²SCAN", "program": "our DFT code", "energy_above_hull_meV_per_atom": 0, "magnetic_order_without_4f_moments": "none"}, "notes_on_the_results": {"notes": ["The level (0/−2) takes more than one electron at once (negative U), and there the charge −1 lies 0.11 eV higher.", "At a charge of −2, it has 2 In at 2.18 to 2.22 Å, 2 Pr at 2.26 to 2.33 Å and 3 O at 2.44 to 2.47 Å, and 2 O atoms have moved 0.7 to 0.8 Å away from it. At a charge of 0, it has 1 O at 1.52 Å. At a charge of +1, with one unpaired electron and 70% of the atoms' spin on three O, it has 1 O at 1.40 Å, and one O atom has moved 0.9 Å away from it.", "The competing phases have Pr only as trivalent, so a real phase with another valence could raise the defect's least cost. From its element at 0 K, whatever else that would form, it costs 1.10 eV less.", "At a charge of −2 the defect can capture a hole from the valence-band top, which frees 2.17 eV. The atoms then move, by 4.4 amu^½ Å in mass-weighted distance, and give 1.19 eV to phonons, so the emission peaks at 0.98 eV. Of that relaxation, 0.29 eV is the correction for the cell's size, mostly for the ions' polarisation beyond it. The motion and its forces are only those within the cell. By the forces that set off that motion, the phonons' mean energy is 34 meV, and so the Huang–Rhys factor is 35. That makes the band 0.47 eV wide at half its height in the cold, and 0.62 eV at 300 K. The two states' parabolas cross 0.20 eV up, which is the classical barrier to capture without light. Any error in HSE06's gap passes into these energies. This capture is at the level (−1/−2), 2.17 eV above the valence-band top and 2.03 eV below the conduction-band bottom. That isn't among the levels above, since the state at a charge of −1 misses being stable by 0.11 eV where it comes nearest. In that state, with one unpaired electron and 56% of the atoms' spin on one O, it has 3 O at 2.20 to 2.61 Å, 2 Pr at 2.31 to 2.34 Å and 2 In at 2.51 Å. Stiff modes rule the phonons' mean energy, so the Huang–Rhys factor is a lower bound. The hole is taken from its band's edge, though by this method it first traps itself in this crystal, by 0.27 eV, which would lower the zero-phonon line by as much. In our tests in GaN, this method's emission peaks were 0.15 to 0.9 eV too low.", "With the Fermi level at the valence-band top, the formation energy is 3.05 eV at a charge of +2. By these runs that charge is never stable, and in a larger cell the defect may not keep it.", "O₂ is taken as no richer than at 1000 K and 1 bar, and all else is at 0 K. With the Fermi level less than 0.57 eV below the conduction-band bottom its energy is below zero, so it would form until it had pushed the Fermi level back.", "Each charge's spin was chosen at a k-point that splits degenerate levels, and in PBEsol unless another came close there, so a higher one may be the true one. Only its likeliest places were calculated, so a lower one may have been missed. Only the nearest neighbours are listed, so longer bonds may be left out. HSE06 often makes so wide a gap too narrow, by a few tenths of an eV or, in the widest, by over 2 eV, so levels may lie further from one edge or both than is given, and one just inside the true gap may be missed. The edges' error also passes into the formation energies of charged states, and of those with a shallow or localised carrier.", "The remaining notes are on the crystal's structure and ground state.", "Learned potentials relaxed some other structures of this formula and put them higher, and DFT didn't calculate them, so one may still be lower."]}, "run_times": {"this_property": ["Our DFT code, r²SCAN single point (20 atoms, 36 k-points): 7 s on 4 vCPUs (AMD EPYC 9R45).", "Our DFT code, HSE06 single point with band energies (20 atoms, 24 k-points, bands at 2 k-points): 57 s on 16 vCPUs (AMD EPYC).", "Our DFT code, r²SCAN single point with band energies (20 atoms, 64 k-points, bands at 4 k-points): 18 s on 4 vCPUs (Intel Xeon 6975P-C).", "Our DFT code, r²SCAN DFPT Γ-point phonons, permittivity and Born charges with their ground state (20 atoms, 36 k-points, 144-point k-mesh for the field's response in a reduced basis): 27 min on 4 vCPUs (Intel Xeon 6975P-C).", "pydefect, finite-size charge corrections, 17 runs: 1 to 3 s each on 4 vCPUs (AMD EPYC), summing to 42 s.", "Its runs, timed or not, include those on the perfect crystal, and any on an element, but not those behind its hull of competing phases."]}}